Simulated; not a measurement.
{"formula": "Tl2Cr2O7", "space_group": "P-1", "property": "large polarons", "method": {"name": "r²SCAN, by Fröhlich's model and Feynman's solution of it, from the band masses, the Born charges and the vibrations at Γ", "program": "dft", "known_error": "In our tests on six simple semiconductors and halides, the electrons' coupling lay within 20% of the value that follows from measurements in five (listed by Devreese, arXiv:cond-mat/0004497) and was half of it in CuCl (whose measured phonon we took from memory), and holes, edges of d or f bands and compounds of Pb, Bi or Po weren't tested."}, "notes": ["Spin–orbit coupling is left out. Where an edge is made of the levels of Tl, other than s levels, it can change that carrier's mass severalfold, and the other values change with the mass.", "Masses are in electron masses, at the polar phonons' energy from each band edge, and α is the Fröhlich coupling. The model leaves out short-range forces, which can trap a carrier whatever its α.", "Here k is in the reciprocal vectors of the cell that is given.", "The remaining notes are on the crystal's structure and ground state.", "The gap in r²SCAN is typically 20 to 30% too narrow, by our tests."], "structure": {"cell": {"a": 7.302, "b": 7.454, "c": 7.689, "alpha": 109.15, "beta": 91.57, "gamma": 109.14}, "sites": [["Tl", "2i", 0.1204, 0.0077, 0.2539], ["Tl", "2i", 0.3098, 0.5848, 0.7331], ["Cr", "2i", 0.1973, 0.5149, 0.247], ["Cr", "2i", 0.4205, 0.1243, 0.7785], ["O", "2i", 0.025, 0.3291, 0.0949], ["O", "2i", 0.1006, 0.6575, 0.3887], ["O", "2i", 0.2652, 0.1551, 0.6473], ["O", "2i", 0.3117, 0.425, 0.3618], ["O", "2i", 0.3249, 0.0871, 0.9549], ["O", "2i", 0.365, 0.6533, 0.1344], ["O", "2i", 0.4816, 0.9338, 0.6656]], "relaxed_in": "r²SCAN", "starting_structure": "a measured one from the Crystallography Open Database"}, "values": {"electron_frohlich_coupling": 9.01, "electron_polaron_binding_meV": null, "electron_polaron_mass_m_e": null, "hole_frohlich_coupling": 7.36, "hole_polaron_binding_meV": null, "hole_polaron_mass_m_e": null, "mean_longitudinal_polar_phonon_meV": 20}, "ground_state": {"method": "r²SCAN", "program": "dft", "energy_above_hull_meV_per_atom": 0, "magnetic_order": "none"}, "notes_on_the_results": {"notes": ["ε∞ is 4.21 and ε₀ is 13.5, and 1/ε∞ − 1/ε₀, as a mean over directions, is 0.163. The longitudinal polar modes that screen most lie between 8 and 123 meV. One mean stands for them only roughly.", "Electrons, at the zone-boundary point k = (0.5, −0.5, 0.5): the conductivity mass is 2.9, and α uses ⟨√m⟩² = 3.5. Summed over the polar modes, α is 9.01, and with a mean phonon of 19 meV the length √(ħ/2mω) is 7.5 Å. The polaron is bound by 224 meV, and its mass is 500. With the band's anisotropy, the coupling is taken to add to the polaron's mass as α = 10.89 would in a round band. By direction and band, the masses run from about 1.4 to 8.8 or more, so one mass stands for them only roughly. The polaron's binding and mass count as no value, since so strongly coupled a carrier may well trap itself and hop, which a large polaron's model doesn't describe.", "Holes, at a point near k = (0.4, −0.33, 0.15): the conductivity mass is 1.9, and α uses ⟨√m⟩² = 2.3. Summed over the polar modes, α is 7.36, and with a mean phonon of 20 meV the length √(ħ/2mω) is 9.1 Å. The polaron is bound by 171 meV, and its mass is 120. With the band's anisotropy, the coupling is taken to add to the polaron's mass as α = 9.04 would in a round band. By direction and band, the masses run from about 0.94 to 6.4 or more, so one mass stands for them only roughly. The polaron's binding and mass count as no value, since so strongly coupled a carrier may well trap itself and hop, which a large polaron's model doesn't describe. At 0.48 Å⁻¹ from this edge the band is still within 0.05 eV of it, where even the heaviest fitted mass would put it 0.14 eV away. So the band is flatter along that way than the model takes it to be, or has another valley there, and these carriers' values are rough."]}, "run_times": {"this_property": ["r²SCAN DFPT Γ-point phonons, permittivity and Born charges with their ground state (22 atoms, 48 k-points, further k-points of its own for the field's response): 73 s on 16 vCPUs (AMD EPYC).", "r²SCAN single point with band energies, 3 runs (22 atoms, 36 k-points): from 5 s (bands at 1 k-point) to 33 s (bands at 393 k-points) on 16 vCPUs (AMD EPYC), summing to 50 s.", "Together these used 33 vCPU-minutes."]}}